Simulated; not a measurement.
{"formula": "CsMg4BiSb2", "space_group": "P4/mmm", "property": "Bader charges", "method": {"name": "r²SCAN+rVV10, with Bader's analysis of the density", "program": "our DFT code", "known_error": "In our tests on over 100 crystals, our DFT code's and VASP's mean charges of an element differed by 0.01 e in the median, and by about 0.3 e at most, in perchlorates, where our DFT code's match a calculation with all the electrons."}, "notes": ["A Bader charge is not an oxidation state: in a salt it's usually smaller, and in an alloy it also counts how the atoms share the space.", "Our own script averages the atoms' charges, and gives any maximum of the density on a bond between two like atoms of a non-metal or metalloid to those atoms.", "The values leave out spin–orbit coupling.", "The remaining notes are on the crystal's structure and ground state.", "Without spin–orbit coupling, the gap in r²SCAN+rVV10 of a compound of Pb, Bi or Po can be far wider than the real one, as it is in PbTe and Bi₂Te₃.", "With spin–orbit coupling a gap in r²SCAN+rVV10 is usually too narrow, so it needn't be nearer the real one than the gap without."], "structure": {"cell": {"a": 4.75, "c": 11.461}, "sites": [["Cs", "1a", 0, 0, 0], ["Mg", "4i", 0, 0.5, 0.337], ["Bi", "1b", 0, 0, 0.5], ["Sb", "2h", 0.5, 0.5, 0.2042]], "relaxed_in": "r²SCAN+rVV10", "starting_structure": "a calculated one from the Alexandria database"}, "values": {"mean_charges_e": {"Cs": 0.77, "Mg": 1.53, "Bi": -2.47, "Sb": -2.21}, "mean_basin_volumes_Å3": {"Cs": 41.8, "Mg": 8.1, "Bi": 59.7, "Sb": 62.4}}, "ground_state": {"method": "r²SCAN+rVV10", "program": "our DFT code", "energy_above_hull_meV_per_atom": 16, "magnetic_order": "none"}, "run_times": {"this_property": ["Our DFT code, r²SCAN+rVV10 single point with Bader charges (8 atoms, 144 k-points): 27 s on 4 vCPUs (Intel Xeon)."]}}